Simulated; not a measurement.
{"subject": "Segregation of H as an interstitial to the coincidence interface of Si-terminated NiSi2(111) with Ti-terminated TiN(111)", "series": ["Guests as interstitials at the coincidence interface of Si-terminated NiSi2(111) with Ti-terminated TiN(111), in which the guest changes", "H as an interstitial at the interfaces of NiSi2 (fluorite), in which the other material or the faces that meet changes"], "method": "Plane-wave PAW r²SCAN, at a cutoff of 510 eV, with no spin–orbit coupling, zero-point energy or entropy. The periodic cell has 189 sites and one guest for every 0.88 nm² of the interface, 10.1 Å from its images. Its size is fixed, and its second interface, whose atoms are held, is 16.0 Å away across the NiSi2. The learned potential PET-MAD proposed forms at the interface from 66 starts. r²SCAN relaxed 6 of those forms, mostly the likeliest to be lowest. The perfect crystal, in a cell of 96 sites, was searched likewise. Throughout, the perfect crystal included, the guest is an added atom. It may prefer another sort of site, which isn't compared here. A guest beside a vacancy wasn't tried, and a large one may lie lower there. Nor was it tried on the sites of the TiN or inside that, where it may lie lower. Relaxations ran to 0.015 eV/Å, looser than the program's default, on 4 k-points with a Gaussian smearing of 0.25 eV. Each energy is a single point on 27 k-points, at a smearing of 0.15 eV, with a search for lower electronic states, extrapolated to no smearing. In those the program solves a few k-points and interpolates to the rest, which isn't its default, and the search's trials take a coarser mesh. The other cells' meshes are about as dense. The other methods are such single points on r²SCAN's lowest structures, scaled to their own volume of NiSi2: PBEsol (480 eV, lengths × 1.0007) and RPBE (480 eV, lengths × 1.0174). Neighbours are an element's atoms up to 1.25 times as far as its nearest. A segregation energy is a form's energy less that of the guest's lowest form in the perfect crystal, so a negative one means that the interface binds it. Whether the guest would dissolve or precipitate isn't tested.", "known_errors": "In our tests on 6 cases at interfaces, twice the area moved the lowest segregation energy by 0.04 eV on average (8% of the mean size, and at most 0.11 eV), and the change in the work of separation by 0.07 eV on average (8% of the mean size, and at most 0.18 eV). Harder searches on other potentials found a form over 0.05 eV lower, in the bulk or at the interface, in none of 20 random cases, and on the faces in 4 of 20. None of those tests had a compound wire or SiO2. An added guest in a conducting compound has many forms. ", "lab_check": "Too few measurements could be compared to pass or fail our segregation energies at interfaces. Against the only one, a loosely measured enthalpy at Al's interface with Al₂O₃, r²SCAN bound the guest too weakly, by 57% of the measured size.", "clean_interface": {"method": "r²SCAN", "surface_cells_of_wire_and_partner": [7, 12], "angle_between_their_shortest_lattice_vectors_deg": 10.9, "wire_strain_percent": 0, "partner_principal_strains_percent": [-2.8, -2.8], "wire_thickness_A": 16.0, "partner_thickness_A": 9.5, "wire_atoms_in_a_full_layer": 21, "wire_atoms_added_at_the_interface": 0, "wires_outer_layers": [{"atoms": 21, "spacing_from_the_partners_first_layer_A": 2.79}], "pairs_across_the_interface": {"Ni-N": {"shortest_A": 3.99}, "Ni-Ti": {"shortest_A": 2.99, "within_3.41_A": {"pairs_per_nm2": 13.7, "mean_A": 3.09}}, "Si-N": {"shortest_A": 3.36}, "Si-Ti": {"shortest_A": 2.43, "within_3.25_A": {"pairs_per_nm2": 27.3, "mean_A": 2.75}}}, "a_layer_of_the_wire": "It has 3 planes, over which its values are means. The outermost plane is 2.09 Å from the partner's first layer.", "work_of_separation_J_m2": 3.46, "work_of_adhesion_against_a_perfect_face_J_m2": 3.46, "work_of_parting_one_layer_within_the_wire_J_m2": 2.17, "found_by": "learned potentials' searches over translations and the number of the wire's formula units, with the lowest forms relaxed in r²SCAN. The orientation and termination were chosen, and the interface was kept sharp."}, "in_the_perfect_crystal": [{"form": "interstitial", "r²SCAN": {"nearest_site_of_the_clean_cell_A": 2.07, "guest_to_neighbours_A": {"Si": [1.76]}, "guest_Voronoi_volume_A3": 9.3, "largest_move_of_the_host_A": 0.31, "guest_Bader_charge_e": -0.56}}, {"form": "interstitial", "r²SCAN": {"nearest_site_of_the_clean_cell_A": 1.39, "guest_to_neighbours_A": {"Ni": [1.57], "Si": [1.64, 1.64]}, "guest_Voronoi_volume_A3": 9.8, "largest_move_of_the_host_A": 0.25, "guest_Bader_charge_e": -0.72, "above_the_lowest_eV": 0.21}}], "at_the_interface": [{"form": "interstitial, 0.3 Å from the plane, towards the TiN", "such_places_per_nm2": 3.41, "r²SCAN": {"nearest_site_of_the_clean_cell_A": 1.81, "guest_to_neighbours_A": {"Ti": [1.85, 1.85, 1.88], "Ni": [2.33], "Si": [2.5, 2.52, 3.01]}, "guest_Voronoi_volume_A3": 9.8, "largest_move_of_the_host_A": 0.18, "guest_Bader_charge_e": -0.61, "segregation_energy_eV": -2.06}}, {"form": "interstitial, on the plane", "such_places_per_nm2": 3.41, "r²SCAN": {"nearest_site_of_the_clean_cell_A": 1.91, "guest_to_neighbours_A": {"Ti": [1.9, 1.9, 1.99], "Si": [2.17, 2.44, 2.62], "N": [2.26]}, "guest_Voronoi_volume_A3": 9.2, "largest_move_of_the_host_A": 0.11, "guest_Bader_charge_e": -0.53, "segregation_energy_eV": -1.8}}, {"form": "interstitial, 0.2 Å from the plane, towards the TiN", "such_places_per_nm2": 1.14, "r²SCAN": {"nearest_site_of_the_clean_cell_A": 1.8, "guest_to_neighbours_A": {"Ti": [1.82, 1.82, 1.82], "Ni": [1.98]}, "guest_Voronoi_volume_A3": 8.6, "largest_move_of_the_host_A": 0.07, "guest_Bader_charge_e": -0.62, "segregation_energy_eV": -1.72}}, {"form": "interstitial, 0.3 Å from the plane, towards the TiN", "such_places_per_nm2": 3.41, "r²SCAN": {"nearest_site_of_the_clean_cell_A": 1.59, "guest_to_neighbours_A": {"Ti": [1.85, 1.86, 1.9], "Si": [2.05], "N": [2.54, 2.62, 2.63]}, "guest_Voronoi_volume_A3": 10.0, "largest_move_of_the_host_A": 0.55, "guest_Bader_charge_e": -0.62, "segregation_energy_eV": -1.71}}, {"form": "interstitial, 0.2 Å from the plane, towards the TiN", "such_places_per_nm2": 3.41, "r²SCAN": {"nearest_site_of_the_clean_cell_A": 1.63, "guest_to_neighbours_A": {"Ti": [1.83, 1.84, 1.88], "Si": [1.88], "Ni": [2.48]}, "guest_Voronoi_volume_A3": 9.2, "largest_move_of_the_host_A": 0.27, "guest_Bader_charge_e": -0.66, "segregation_energy_eV": -1.53}}], "lowest_form": {"segregation_energy_eV": {"r²SCAN": -2.06, "PBEsol": -1.74, "RPBE": -1.81}, "agreement": "The methods agree on the sign. In r²SCAN, PBEsol and RPBE the interface binds the guest. They span 0.32 eV, or 16% of the largest."}, "cohesion": {"method": "The cell is parted between its two materials by 13 Å of vacuum, with a dipole correction, and relaxed. The change in the work of separation is the guest's energy on the faces less that in its lowest form at the interface (Rice and Wang's measure), so a positive one strengthens it and a negative one embrittles it. This is ideal brittle parting, with no plasticity, and it matters only as far as the guest gathers there. r²SCAN relaxed 3 of the potential's forms on the faces. The two materials stay joined at the cell's second interface.", "lab_check": "This sort missed its lab check, of the sign of a guest's effect on adhesion. With the guest in the lowest form that counted on either face, r²SCAN (in some cases r²SCAN+rVV10) had the right sign in 12 of 13 cases where it lowers a measured adhesion, and in 6 of 11 where it raises one (3 of 11 before we found values on oxides' faces unsound, and stopped counting them). With the guest kept on the wire's face those were 9 of 13 and 9 of 11. Most of the measurements are loose, and a bare face can be far more reactive than a real one.", "doubts": ["Some of these results are doubtful; see the notes after them."], "with_the_guest_on_the_face_of_the_wire": {"form": "added, 1.5 Å beyond the outermost plane of the face of NiSi2", "r²SCAN": {"guest_to_neighbours_A": {"Si": [1.49]}, "largest_move_of_the_host_A": 0.05, "guest_Bader_charge_e": -0.65, "change_in_work_function_eV": 0.0, "segregation_energy_eV": -2.12}, "change_in_work_of_separation_eV_per_guest": {"r²SCAN": -0.06, "PBEsol": 0.09, "RPBE": -0.04}, "at_this_coverage": {"r²SCAN": {"J_m2": -0.01, "percent_of_the_clean_work": -0.3}}, "agreement": "The methods disagree on the sign. In r²SCAN it lowers the work of this parting, which isn't the easiest. In PBEsol it raises the work of this parting, which isn't the easiest. In RPBE the value is within 0.05 eV of zero. They span 0.15 eV, or 167% of the largest."}, "with_the_guest_on_the_face_of_the_other_material": {"form": "added, 1.0 Å beyond the outermost plane of the face of TiN", "r²SCAN": {"guest_to_neighbours_A": {"Ti": [1.96, 1.96, 1.96]}, "largest_move_of_the_host_A": 0.01, "guest_Bader_charge_e": -0.72, "change_in_work_function_eV": -0.03, "segregation_energy_eV": -3.03}, "change_in_work_of_separation_eV_per_guest": {"r²SCAN": -0.97, "PBEsol": -0.97, "RPBE": -0.96}, "at_this_coverage": {"r²SCAN": {"J_m2": -0.18, "percent_of_the_clean_work": -5.1}}, "agreement": "The methods agree on the sign. In r²SCAN, PBEsol and RPBE it lowers the work of separation of the interface. They span 0.01 eV, or 1% of the largest."}, "notes_on_the_results": {"doubts": ["In r²SCAN, PBEsol and RPBE, on the faces, the cell without the guest is magnetic, and the guest can change its moments.", "The clean NiSi2 parts more easily within itself, so this isn't where the joint would break, and its own atoms may also gain by staying on the other face."]}}, "structure": {"about": "The lowest form at the interface, relaxed in r²SCAN, in Å, from the guest outwards. The interface is normal to z.", "cell": [[9.52, 3.298, 0.0], [-7.616, 6.596, 0.0], [0.0, 0.0, 25.485]], "atoms": "H 0.00 0.00 0.00; Ti -0.25 -1.61 0.87; Ti 1.59 0.53 0.79; Ti -1.24 1.17 0.79; Ni 1.03 -0.52 -2.03; Si 1.19 1.72 -1.37; Si -1.22 -1.75 -1.35; N -1.57 -0.51 1.95; N 0.35 1.69 1.96; N 1.32 -1.09 2.01; Si -0.86 0.51 -2.84; Ti 0.02 0.03 3.20; Si 1.03 -2.76 -1.26; Ti -3.12 -1.04 0.67; Si -2.75 1.47 -1.31; Ni -0.86 2.69 -1.92; Ti 0.60 3.33 0.71; Ti 2.55 -2.23 0.88; Si 3.10 -1.39 -1.34; Ni -2.84 -0.60 -2.33; N -0.64 -3.27 2.01; N 3.22 1.10 1.89; N -2.53 2.21 1.96; Si 2.94 0.51 -2.96; Ti -2.84 0.56 3.16; Ti -1.91 -2.18 3.17; Ti 1.93 2.22 3.15; Ti -0.94 2.76 3.19; Ti 0.97 -2.74 3.20; Ti 2.90 -0.52 3.17; Ti -2.19 3.82 0.70; Ti -2.17 -3.81 0.80; Ti 3.45 2.75 0.66; Ti 0.61 -4.35 0.86; Si 1.02 -0.66 -4.34; Ni -0.85 -3.99 -1.93; Ti 4.48 -0.03 0.70; Ti -4.14 1.67 0.81; Ni 3.01 2.69 -2.34; N -0.31 -1.62 4.44; N -1.25 1.12 4.45; N 1.62 0.59 4.44; N -3.47 -2.72 1.88; N -4.44 0.00 1.88; N 2.22 3.84 1.92; Si 1.04 3.80 -2.84; N 4.17 -1.65 1.94; Si -2.72 -2.82 -2.95; Si -4.68 -1.67 -1.38; Si -0.87 2.71 -4.31; Ni -0.86 0.55 -5.20; Si -2.78 -0.58 -4.55; Ni 4.90 -0.53 -2.29; Si -4.65 0.60 -2.95; N -3.16 -1.09 4.44; N 2.58 -2.18 4.43; N 0.65 3.30 4.45; Ni -4.57 2.77 -1.91; Si -0.77 -3.86 -4.30; Ti -4.74 -1.64 3.11; Ti 1.30 -1.07 5.67; Ti -3.78 3.30 3.18; Ti -0.94 -4.94 3.17; Ti -1.58 -0.51 5.72; Ti 0.34 1.67 5.75; Ni 1.04 -2.78 -5.27; Ni 2.92 0.49 -5.27; Si 2.96 2.73 -4.56; N -4.09 1.64 4.44; Si -0.84 -1.66 -5.98; N -2.22 -3.84 4.44; Si 1.03 1.60 -5.99; N -2.19 3.85 4.45; Si 4.87 -2.79 -2.83; N 4.47 0.02 4.44; N -5.40 2.73 2.00; Ni 1.00 3.80 -5.20; Ni -2.72 -2.80 -5.26; Ti -0.63 -3.29 5.67; Ti -5.70 1.08 3.16; Ti 5.72 -1.08 3.15; Si -6.36 1.36 -1.32; Ti 3.20 1.11 5.72; Ti -2.50 2.21 5.75; Si 4.84 -0.57 -4.53; Si -2.78 1.65 -5.99; Si 2.94 -1.71 -5.98; N 0.05 0.02 6.94; Si -4.73 2.80 -4.28; Si 6.69 -1.68 -1.35; Ni -4.68 0.59 -5.27; Ti -4.42 0.01 5.72; Ti -3.47 -2.74 5.72; Ti 2.23 3.83 5.72; Ti -0.62 4.40 5.75; Ti 4.18 -1.64 5.72; N 0.98 -2.74 6.81; N -1.88 -2.17 6.91; N -6.00 -0.55 4.44; N 2.91 -0.55 6.91; N -2.82 0.55 6.98; N 6.98 -2.18 1.94; N 1.93 2.22 6.98; Si -0.88 0.55 -7.53; N -0.93 2.76 7.02; Ni 4.87 -2.80 -5.18; Si -4.67 -1.67 -5.97; Si 1.02 -2.77 -7.55; Si 2.92 0.50 -7.56; Ti -0.25 -1.66 7.95; Ti -5.36 2.74 5.67; Ti 1.68 0.57 8.09; Ti -1.20 1.08 8.19; Si 1.00 3.82 -7.53; Si -2.75 -2.76 -7.55; Ni -0.87 -1.63 -8.33; N -6.97 2.18 4.43; Ni 1.03 1.62 -8.33; N -3.78 3.27 6.94; N -0.95 -4.92 6.94; N -4.73 -1.64 6.95; Ti 2.53 -2.22 7.95; Ti -3.15 -1.13 8.20; Ti 0.66 3.36 8.19; Si -4.71 0.56 -7.56; Ni -2.80 1.63 -8.34; Ni 2.95 -1.70 -8.33; N -5.71 1.09 6.91; Si -6.61 1.64 -5.99; Ti 0.66 -4.35 7.95; N 5.73 -1.09 6.98; Si 6.76 -1.68 -5.99; Si 1.04 -0.58 -9.12; Ti -2.24 -3.79 8.09; Ti -4.12 1.59 8.09; Ti -2.24 3.83 8.19; Ti 4.44 0.03 8.20; Si 4.85 -2.78 -7.52; Si -0.88 2.73 -9.04; Si -2.80 -0.57 -9.10; Ni -4.69 -1.66 -8.27; Si -0.89 -3.83 -9.12; Si 2.93 2.73 -9.09; Ti -5.97 -0.53 8.20; Si 4.82 -0.55 -9.09; Si 0.82 1.71 10.21; Si -1.06 -1.56 10.22; Si -4.73 2.72 -9.12; Si -2.70 1.77 10.21; Si 3.02 -1.57 10.22; Ni -6.64 1.62 -8.34; Si 1.02 1.63 -10.65; Si -0.89 -1.64 -10.67; Ni 6.73 -1.65 -8.34; Ni 0.98 -2.74 10.68; Si -2.83 1.63 -10.66; Si 2.91 -1.67 -10.67; Ni -0.96 0.57 11.14; Ni 2.86 0.61 10.88; Si -4.73 -1.64 10.26; Ni 1.03 -0.58 -11.47; Ni -2.87 -2.79 10.88; Ni -0.90 2.74 -11.32; Si 0.99 -0.55 11.64; Si -4.71 -1.65 -10.61; Ni -2.83 -0.58 -11.42; Ni 0.98 3.82 11.14; Ni -4.67 0.55 10.88; Si -2.84 -0.56 11.73; Ni 2.94 2.73 -11.42; Ni -0.90 -3.81 -11.47; Si -0.91 0.55 -12.11; Si -0.93 2.76 11.85; Si -6.64 1.50 10.22; Si -0.92 -3.82 11.64; Si 6.73 -1.81 10.21; Si 2.90 2.76 11.73; Ni 4.80 -0.52 -11.42; Ni 4.82 -2.72 11.14; Si 2.89 0.56 -12.27; Si -6.64 1.65 -10.67; Si 4.77 -0.52 11.73; Si 6.72 -1.63 -10.66; Ni -4.76 2.73 -11.47; Si 0.99 -2.75 -12.37; Si 0.99 3.84 -12.11; Si -4.75 2.75 11.64; Si -2.82 -2.76 -12.26; Si -4.71 0.55 -12.26; Si 4.81 -2.75 -12.11"}, "run_times": ["relaxations with the learned potential PET-MAD, which propose the guest's sites, 4 runs (96 to 189 atoms): 233 to 496 s each on 16 vCPUs (AMD EPYC).", "r²SCAN relaxation, 15 runs (96 to 190 atoms): 94 to 1,001 s each on 8 vCPUs (AMD EPYC, Intel Xeon).", "r²SCAN single point, with a search for lower electronic states, in the DFT code, 3 runs (96 to 97 atoms): 389 to 502 s each on 8 vCPUs (AMD EPYC).", "PBEsol stresses of the perfect crystal, for its lattice, in the DFT code (3 atoms): 6 s on 16 vCPUs (AMD EPYC).", "PBEsol single point, with a search for lower electronic states, in the DFT code, 2 runs (96 to 97 atoms): 231 to 288 s each on 8 vCPUs (AMD EPYC).", "RPBE stresses of the perfect crystal, for its lattice, in the DFT code (3 atoms): 6 s on 16 vCPUs (AMD EPYC).", "RPBE single point, with a search for lower electronic states, in the DFT code, 2 runs (96 to 97 atoms): 248 to 277 s each on 8 vCPUs (AMD EPYC).", "r²SCAN single point, with a search for lower electronic states, in the DFT code (189 atoms): 1,089 s on 16 vCPUs (AMD EPYC).", "r²SCAN single point, with a search for lower electronic states, in the DFT code, 7 runs (189 to 190 atoms): 57 to 261 s each on one H200.", "r²SCAN single point, with a search for lower electronic states, in the DFT code (190 atoms): 67 s on one H100.", "PBEsol single point, with a search for lower electronic states, in the DFT code, 5 runs (189 to 190 atoms): 25 to 86 s each on one H200.", "RPBE single point, with a search for lower electronic states, in the DFT code, 5 runs (189 to 190 atoms): 28 to 91 s each on one H200.", "r²SCAN relaxation, 5 runs (189 to 190 atoms): 29 to 40 s each on one H200."]}